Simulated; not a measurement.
{"molecule": "GeCl2(OtBu)", "what": "The cross section and rate for the ionisation of (tert-butoxo)dichlorogermanium by electrons, with its polarisability, in the gas", "formula": "C4H9Cl2GeO", "ligands": {"OtBu": "tert-butoxo"}, "about": "Each species is calculated as one molecule in vacuum, in its lowest form found. Molecules are chosen to fill series, and some have never been made.", "series": ["The ions of MCl2(OtBu), in the gas", "The ions of GeCl2X, in the gas"], "method": {"structure": "The lowest form found of the neutral, a doublet, from starts that the learned potential OrbMol-v2 proposed. It was relaxed in ωB97X-D3(BJ), in PySCF.", "cross_section": "The binary-encounter-Bethe (BEB) model of Kim and Rudd (Phys. Rev. A 50, 3954), a formula with no fitted constant, on the binding and kinetic energies of Hartree–Fock orbitals from PySCF 2.15.1. Those are in def2-TZVP. The level with the largest share (93%) of the orbital that ωB97X-D3(BJ)'s ion lacks is moved to ωB97M-V's vertical ionisation energy, as is any that lies above that, and the others keep Hartree–Fock's energies, which are often too deep. The rates depend strongly on those levels, so they're rougher than the peak. It's the total over all the ions that a collision gives, but leaves out excitation followed by autoionisation. Orbitals of like energies are listed together. Atoms beyond Ne have that basis uncontracted, and SBKJC core potentials, after Huo and Kim (Chem. Phys. Lett. 319, 576). Ionisation from those cores is left out.", "on_G₀W₀'s_levels": "The same sum, on ωB97X-D3(BJ)'s orbitals in that basis, with their binding energies from PySCF's G₀W₀ (density-fitted, by analytic continuation), and with no level moved. Each estimates a band of the photoelectron spectrum, without spin–orbit coupling, though beyond about 20 eV a real band often breaks up into satellites. Levels that DFT puts deeper than 40 eV only keep DFT's energies, and are marked so. A level's make-up is Löwdin's, in the free atoms' orbitals. Each spin has levels of its own, which only roughly stand for the ion's multiplets.", "dipole_and_polarisability": "ωB97M-V without its VV10 term, in PySCF, with all electrons in x2c-TZVPPall and diffuse functions. The polarisability is the electronic part alone, from the dipole in small static fields."}, "checks_against_measurements": ["On 13 measured peak cross sections of main-group molecules (etchants, CO2 and halides of Si, Ga, Ge and Sn), BEB on Hartree–Fock's levels is off by a mean of 1.54 Å² (20.6%), and it misses the limits that were set beforehand (20% in values, 50% in their differences, and 85% of those with the right sign). Its mean signed error is -9.8%, and its largest is 3.71 Å². Its differences between related molecules are 38% off, and 10 of the 11 that are clearly not zero have the right sign. On those 13, BEB on G₀W₀'s levels is off by 22.7%, and misses the limits too. On 7 more (alcohols, oxides of nitrogen and C2H2), which are too few to judge, the two are off by 12.5% and 20.6%, or 16.1% and 19.5% with a rough value for SiMe4.", "The rates, and the cross sections away from the peak, aren't checked.", "On 240 measured photoelectron bands up to 20 eV, of 50 small closed-shell molecules with no metal (matched in order), G₀W₀ is off by a mean of 0.24 eV (1.6%) and at most 1.0 eV, which passes the limit of 3% that was set beforehand. On 58 measured first bands of closed shells, many with heavy atoms, G₀W₀ is off by a mean of 0.15 eV (1.3%) and at most 0.5 eV, which passes the limit of 3% that was set beforehand. Radicals' aren't checked.", "On 16 measured polarisabilities (of hydrides, halides, three metallocenes and OsO4), ωB97M-V is off by a mean of 0.31 Å³ (3.6%), which passes the limit of 6% that was set beforehand, as do its trends. It had no case like this one, so this counts as unchecked."], "vertical_ionisation_energy_eV": {"ωB97M-V": 8.9, "PBE0-D3(BJ)": 8.81, "r²SCAN-D4": 8.73, "B2GP-PLYP-D3(BJ)": 8.77}, "Hartree–Fock_orbitals_[binding_eV,kinetic_eV,electrons]": [[10.1, 26.8, 1, "moved to the ionisation energy"], [12.1, 42.8, 3], [12.5, 25.5, 3], [12.7, 34.7, 1], [13.0, 27.8, 2], [13.2, 24.5, 1], [13.3, 29.3, 1], [13.6, 24.6, 1], [13.8, 28.4, 1], [14.1, 34.8, 2], [14.3, 30.1, 3], [14.4, 35.3, 1], [14.6, 29.6, 1], [14.7, 32.9, 1], [15.0, 27.6, 1], [15.6, 29.2, 3], [15.6, 31.4, 1], [16.7, 24.4, 1], [17.2, 27.6, 1], [17.3, 32.0, 3], [17.6, 31.6, 1], [18.6, 31.1, 1], [19.3, 30.4, 1], [21.5, 38.4, 2], [25.8, 34.8, 4], [29.2, 26.6, 2], [29.3, 38.1, 1], [29.7, 16.0, 2], [30.3, 14.5, 1], [36.8, 66.8, 2], [306.0, 435.9, 8], [559.7, 794.4, 2]], "BEB_cross_section_Å²": {"10 eV": 0.108, "12 eV": 0.305, "15 eV": 1.79, "20 eV": 6.27, "30 eV": 13.0, "50 eV": 18.8, "70 eV": 20.1, "100 eV": 19.7, "200 eV": 15.6, "500 eV": 9.16, "1000 eV": 5.54}, "its_peak": {"eV": 76, "Å²": 20.2}, "BEB_rate_coefficient_for_Maxwellian_electrons_m³_per_s": {"kT = 2 eV": {"value": 3.1e-16, "with_the_methods'_highest_and_lowest_ionisation_energies": [3.1e-16, 3.2e-16]}, "kT = 3 eV": {"value": 2.9e-15, "with_the_methods'_highest_and_lowest_ionisation_energies": [2.9e-15, 2.9e-15]}, "kT = 5 eV": {"value": 2.2e-14, "with_the_methods'_highest_and_lowest_ionisation_energies": [2.2e-14, 2.2e-14]}, "kT = 10 eV": {"value": 1.3e-13, "with_the_methods'_highest_and_lowest_ionisation_energies": [1.3e-13, 1.3e-13]}}, "on_G₀W₀'s_levels": {"G₀W₀_levels_[binding_eV,kinetic_eV,electrons,make-up]": [[9.2, 29.8, 1, "31% Cl 3p, 24% Ge 4p"], [10.8, 49.7, 2, "46% O 2p, 27% C 2p"], [11.2, 43.0, 1, "32% O 2p, 29% Cl 3p"], [11.6, 30.5, 1, "75% Cl 3p"], [11.7, 25.3, 2, "94% Cl 3p"], [11.7, 34.3, 1, "58% Cl 3p"], [12.0, 26.3, 1, "84% Cl 3p"], [12.2, 30.3, 2, "70% Cl 3p"], [12.4, 24.6, 1, "66% Cl 3p"], [12.7, 27.3, 1, "46% Cl 3p, 30% C 2p"], [13.0, 34.4, 4, "42% C 2p, 25% H 1s"], [13.4, 27.9, 1, "42% Cl 3p, 24% C 2p"], [13.5, 28.8, 2, "51% C 2p, 37% H 1s"], [13.6, 31.1, 1, "31% Cl 3p, 31% C 2p"], [13.8, 31.3, 1, "31% C 2p, 26% Cl 3p"], [14.0, 26.8, 1, "47% Cl 3p, 21% C 2p"], [14.5, 29.2, 4, "49% C 2p, 28% H 1s"], [15.7, 27.2, 2, "48% C 2p"], [15.9, 30.7, 3, "55% C 2p, 20% H 1s"], [16.2, 31.0, 1, "45% C 2p"], [17.2, 31.2, 2, "29% C 2p"], [19.4, 37.8, 2, "30% O 2p"], [22.8, 35.6, 4, "47% C 2s, 31% H 1s"], [24.9, 16.4, 2, "82% Cl 3s"], [25.2, 39.5, 2, "46% C 2s"], [25.5, 14.8, 2, "74% Cl 3s"], [31.0, 66.1, 2, "62% O 2s"], [280.1, 435.5, 8, "99% C 1s", "DFT's"], [523.4, 793.8, 2, "100% O 1s", "DFT's"]], "BEB_cross_section_Å²": {"10 eV": 0.0714, "12 eV": 0.436, "15 eV": 2.81, "20 eV": 8.14, "30 eV": 15.7, "50 eV": 21.8, "70 eV": 23.0, "100 eV": 22.3, "200 eV": 17.5, "500 eV": 10.1, "1000 eV": 6.11}, "its_peak": {"eV": 72, "Å²": 23.0}, "BEB_rate_coefficient_for_Maxwellian_electrons_m³_per_s": {"kT = 2 eV": 4.2e-16, "kT = 3 eV": 3.9e-15, "kT = 5 eV": 2.8e-14, "kT = 10 eV": 1.6e-13}, "agreement": "Its first level, at 9.16 eV, is 3% above ωB97M-V's vertical ionisation energy. Its peak is 14% above that on Hartree–Fock's levels, and its rate at kT = 3 eV is 36% above theirs."}, "in_ωB97M-V": {"dipole_moment_D": 3.08, "mean_polarisability_Å³": 17.2}, "atoms_in_ωB97X-D3(BJ)_Å": "Ge 0.000 0.000 0.000; Cl -0.471 -2.092 0.049; Cl 1.000 0.499 1.859; C 1.972 1.250 -3.263; C 1.844 1.323 -1.742; C 3.215 1.247 -1.071; C 1.095 2.591 -1.325; O 1.094 0.141 -1.367; H 2.568 2.094 -3.642; H 2.466 0.311 -3.556; H 0.977 1.280 -3.734; H 3.720 0.310 -1.350; H 3.118 1.278 0.024; H 3.846 2.093 -1.389; H 1.635 3.486 -1.670; H 0.086 2.607 -1.767; H 1.009 2.661 -0.228", "run_times": ["ωB97X-D3(BJ) relaxations of a neutral species, with its vibrations, and its single points in four functionals and with spin–orbit coupling, and its ions at that structure, its Hartree–Fock orbitals and its dipole in small fields, in PySCF (17 atoms): 1,623 s on 8 vCPUs (AMD EPYC).", "ωB97X-D3(BJ) single points of a neutral and its cation, with the neutral's Hartree–Fock orbitals and G0W0 levels, in PySCF (17 atoms): 445 s on 8 vCPUs (AMD EPYC)."]}